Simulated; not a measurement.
{"formula": "VAsO4", "space_group": "Pnna", "property": "relaxed structure and formation energy", "method": {"name": "r²SCAN", "program": "dft", "known_error": "On oxides and halides in our tests, it missed measured formation enthalpies by 0.07 eV per atom and volumes by 1% on average. Its competing phases and elements may have used any of our builds. Put on one zero, their energies agreed within 0.13 meV per atom in nine of ten, but about one magnetic run in fifty ended in another state."}, "notes": ["A learned potential took the relaxation's first steps, and DFT finished it. No distortion of lower symmetry was looked for, except any that an order of spins or orbitals brings, so the crystal may be unstable against one.", "The hull is built from a list of measured and predicted phases of these elements, in the same method. Most of those were relaxed by a learned potential and then loosely by DFT, which in a few left the potential's cell as it was.", "In our tests the cohesive energies of 22 transition metals missed by 0.4 eV per atom on average, and a compound carries its elements' errors in proportion.", "A label such as O1 counts that element's sites, in the structure's order.", "The formation energy is relative to bcc V, black As (not its usual form) and O₂ molecules.", "The gap in r²SCAN is typically 20 to 30% too narrow, by our tests."], "structure": {"cell": {"a": 5.363, "b": 11.199, "c": 4.777}, "sites": [["V", "4d", 0.1579, 0.25, 0.25], ["As", "4c", 0.25, 0, 0.6595], ["O", "8e", 0.0839, 0.0937, 0.4117], ["O", "8e", 0.154, 0.7029, 0.4995]], "relaxed_in": "r²SCAN", "before_relaxation": {"source": "a guess, made by putting other elements into a known structure and scaling its cell", "space_group": "Pnna", "cell": {"a": 5.307, "b": 11.4, "c": 4.869}, "sites": [["V", "4d", 0.1209, 0.25, 0.25], ["As", "4c", 0.25, 0, 0.6514], ["O", "8e", 0.0841, 0.0902, 0.4132], ["O", "8e", 0.1452, 0.7002, 0.5039]]}}, "values": {"formation_energy_eV_per_atom": -1.927, "energy_above_hull_meV_per_atom": 45, "cohesive_energy_eV_per_atom": 5.08, "band_gap_eV": 1.68, "gap_is_direct": false, "least_direct_gap_eV": 1.97, "density_g_per_cm3": 4.4, "volume_Å3_per_atom": 11.95, "magnetic_order": "none", "dimensions_of_bonding": 3, "is_polar": false, "nearest_neighbours_Å": {"V–O": 1.65, "As–O": 1.82}, "neighbours": {"V": "6 O (2 at 1.65, 2 at 1.95 and 2 at 2.12 Å, the nearest two 105° apart) [VO₆ octahedron, uneven bonds, angles 76 to 105°]", "As": "4 O (2 at 1.82 and 2 at 2.10 Å, the nearest two 99° apart)", "O1": "2 As at 1.82 and 2.10 Å and 1 V at 1.95 Å", "O2": "2 V at 1.65 and 2.12 Å (144° apart)"}, "shortest_distances_of_other_pairs_Å": {"V–V": 3.59}, "lowest_mixture_of_other_formulas": [{"formula": "V2O5", "space_group": "P4/n", "share_of_atoms": 0.583, "formation_energy_eV_per_atom": -2.478, "structure_is_from": "our own calculations"}, {"formula": "As2O3", "space_group": "P2_1/c", "share_of_atoms": 0.417, "formation_energy_eV_per_atom": -1.265, "structure_is_from": "the Materials Project"}], "energy_above_that_mixture_meV_per_atom": 45}, "notes_on_the_results": {"notes": ["Through its 6 O, V shares corners with 4 V (V–O–V 144°) and 4 As. Through its 4 O, As shares edges with 2 As, and corners with 4 V.", "The V₂O₅ in the mixture lies 12 meV per atom below a measured form, which is in space group Pmmn (COD 2020756).", "Another structure of this formula, one built by analogy with a form of VSbO₄, in space group I4_1md, lies 34 meV per atom above the crystal.", "No moments survive from a start with parallel spins.", "The band gap is indirect, from a point near k = (0, 0, 0.2) to a point near k = (0.5, 0.17, 0.5). The least direct gap lies at a point near k = (0.16, 0, 0.27). Here k is in the reciprocal axes of the conventional cell."]}, "run_times": {"relaxation_and_ground_state": ["The learned potential PET-OMat, first guess at the structure, which DFT may not use (24 atoms): 8 s on 4 vCPUs (Intel Xeon).", "r²SCAN single point (24 atoms, 32 k-points, spin-polarised): 35 s on 4 vCPUs (AMD EPYC).", "r²SCAN single point (24 atoms, 144 k-points): 13 s on 16 vCPUs (AMD EPYC).", "r²SCAN relaxation (24 atoms, 32 k-points, 8 steps): 11 s on 16 vCPUs (AMD EPYC).", "r²SCAN single point with band energies, 2 runs (24 atoms, 32 k-points): 7 s (bands at 33 k-points) and 12 s (bands at 74 k-points) on 16 vCPUs (AMD EPYC).", "r²SCAN single point with band energies (24 atoms, 32 k-points, bands at 10 k-points): 15 s on 4 vCPUs (AMD EPYC).", "Together these used 15 vCPU-minutes."]}}